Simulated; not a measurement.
{"material": "amorphous Si₅₇B₄₃ oxide", "family": "silicate glasses and oxynitrides", "design": {"base": "B", "second": "Si", "second_percent": 57, "third": null, "third_percent": 0, "fourth": null, "fourth_percent": 0, "nitrogen": 0}, "nominal_atomic_percent": {"B": 15.44, "O": 64.09, "Si": 20.47}, "method": "One cell of this glass, which learned potentials quenched from the melt and DFT then relaxed. One cell's values scatter about the glass's. Springs kept the hot anions from pairing. So fast a quench leaves more disorder than a real glass has, and the composition may really crystallise or unmix. VASP then calculated the cells in r²SCAN+rVV10 at one k-point, without spin. A cell counts as relaxed if no force is over 0.15 eV/Å. A learned potential proposes how the ions follow a strain or a field, and directions in which it slides are pinned. That can leave one cell's modulus a fifth too high. The moduli are Voigt's averages, an upper bound. Neighbours are counted within 1.32 times the cation's usual distance to its three nearest anions, and their means are over the cations. The mean bond length averages each kind of bond's median. The formation energy is from the elements' crystals and molecules, whose runs had their own cutoff and k-meshes, with no correction. The electrons' responses are plain r²SCAN's. The spectrum is of independent electrons on a finer mesh, with the empty bands raised by HSE06's shift. Tauc's line is fitted where α is 30,000 to 200,000 per cm, and no gap is given where it ends well below the cells' lowest transitions. The index is at 633 nm, from ε∞ in a finite field, with that spectrum's dispersion.", "check_against_measurements": {"summary": "Against measurements on dense films and bulk glasses of oxides and oxynitrides, this method's mean error, and its root-mean-square error in a change, were: density 1% low and 5% (45 cases); Young's modulus 18% low and 21% (29 cases); index 1% high and 3% (34 cases); dielectric constant κ 3% low and 37% (76 cases); Tauc gap 13% low and 23% (31 cases, and 1 with no value). Over amorphous materials of all sorts, they were 1% high and 2% for 50 bond lengths, and 1% high and 13% for 53 coordination numbers. No formation energy or thermal conductivity was compared.", "properties": {"density": {"bar": "met", "least_change_taken_as_resolved": "12%"}, "Young's modulus": {"bar": "missed, with an error in a change of 21% (23% among films), against a bar of 11% and 64% for predicting no change", "least_change_taken_as_resolved": "26%"}, "refractive index": {"bar": "missed, with an error in a change of 4.1% among films, against a bar of 3.5% and 19% for predicting no change", "least_change_taken_as_resolved": "7%"}, "dielectric constant κ": {"bar": "missed, with an error in a change of 37% (45% among films), against a bar of 15% and 90% for predicting no change", "least_change_taken_as_resolved": "57%"}, "Tauc gap": {"bar": "missed, with an error in a change of 23%, against a bar of 9% and 39% for predicting no change", "least_change_taken_as_resolved": "26%"}, "mean bond length": {"bar": "missed, with an error in a change of 2.7% among films, against a bar of 2% and 22% for predicting no change", "least_change_taken_as_resolved": "4%"}, "mean coordination number": {"bar": "missed, with an error in a change of 13% (15% among films), against a bar of 10% and 69% for predicting no change", "least_change_taken_as_resolved": "17%"}}}, "atoms_in_the_cell": {"B": 16, "O": 66, "Si": 21}, "density_g_per_cm3": 1.985, "youngs_modulus_gpa": 38.378, "mean_coordination": 3.568, "mean_bond_length_angstrom": 1.526, "formation_energy_ev_per_atom": -2.799, "bulk_modulus_gpa": 22.616, "shear_modulus_gpa": 15.765, "failures": [], "structure_from_the_learned_potential": {"cubic_cell_side_angstrom": 11.493, "positions_angstrom": {"B": [[7.579, 6.805, 2.807], [3.52, 7.612, 1.238], [3.244, 8.693, 9.21], [6.194, 8.03, 7.002], [8.833, 10.982, 11.2], [7.646, 6.276, 6.507], [4.179, 0.55, 9.914], [1.726, 10.493, 2.282], [1.327, 0.382, 6.332], [4.147, 11.156, 4.566], [0.518, 5.498, 5.959], [10.485, 0.359, 9.882], [10.12, 0.877, 3.41], [5.138, 3.943, 2.063], [2.435, 7.095, 6.517], [6.791, 4.608, 3.592]], "O": [[1.282, 2.189, 9.368], [10.666, 6.17, 8.93], [0.208, 11.316, 9.588], [11.248, 4.143, 10.371], [1.162, 6.632, 6.378], [0.042, 9.009, 11.129], [6.158, 6.459, 10.667], [4.576, 1.736, 9.375], [9.035, 1.4, 4.042], [0.701, 6.506, 11.031], [10.827, 1.624, 2.525], [1.681, 1.556, 5.7], [9.643, 10.609, 0.747], [4.137, 8.309, 2.228], [1.965, 8.408, 9.574], [10.57, 6.294, 3.27], [3.685, 10.839, 5.822], [6.883, 7.322, 6.079], [7.316, 3.381, 3.845], [0.774, 5.002, 4.716], [4.254, 8.095, 9.901], [6.476, 2.947, 8.001], [8.483, 7.807, 3.078], [6.564, 9.041, 10.668], [1.773, 0.226, 7.604], [2.204, 3.955, 6.864], [3.336, 6.35, 7.255], [6.379, 7.736, 8.339], [4.136, 6.478, 0.814], [10.352, 1.684, 10.22], [9.367, 11.073, 9.943], [9.88, 3.915, 4.217], [3.995, 0.895, 4.01], [4.778, 10.187, 3.846], [1.756, 5.254, 9.06], [0.714, 10.745, 1.404], [1.444, 10.056, 3.555], [3.467, 9.56, 8.182], [3.018, 10.689, 1.886], [10.448, 11.083, 3.683], [8.907, 4.233, 8.2], [7.543, 11.302, 11.448], [4.131, 2.23, 6.844], [2.345, 8.095, 0.73], [0.274, 4.047, 2.369], [10.983, 4.945, 6.672], [5.382, 9.006, 6.535], [2.804, 8.306, 6.011], [5.104, 11.189, 10.399], [7.085, 5.026, 6.509], [2.865, 0.168, 9.988], [5.636, 4.425, 0.871], [1.948, 1.935, 2.7], [4.34, 2.845, 2.141], [6.759, 6.814, 1.698], [5.566, 10.313, 1.32], [10.776, 8.702, 4.536], [5.486, 4.663, 3.189], [7.575, 5.727, 3.663], [0.781, 2.327, 0.445], [3.252, 3.274, 4.56], [10.735, 8.577, 2.001], [0.52, 10.899, 5.792], [8.911, 6.529, 6.952], [4.207, 4.226, 8.556], [8.367, 2.747, 6.134]], "Si": [[5.855, 7.836, 9.858], [0.052, 10.157, 4.419], [11.09, 4.81, 3.625], [1.564, 0.597, 9.138], [3.835, 9.419, 6.617], [10.999, 9.76, 0.952], [4.376, 9.901, 2.309], [1.287, 8.005, 10.993], [9.869, 5.467, 7.721], [0.591, 2.489, 2.027], [4.872, 2.779, 8.193], [7.691, 3.697, 7.251], [10.109, 7.843, 3.283], [5.713, 6.054, 0.687], [0.17, 2.611, 10.484], [2.81, 2.714, 6.012], [8.687, 2.886, 4.553], [6.179, 10.468, 11.334], [2.882, 4.941, 7.971], [3.402, 2.235, 3.328], [0.361, 5.523, 9.823]]}}, "structure_relaxed_by_dft": {"cubic_cell_side_angstrom": 11.501, "positions_angstrom": {"B": [[7.582, 6.814, 2.815], [3.516, 7.619, 1.256], [3.243, 8.689, 9.215], [6.2, 8.03, 7.0], [8.845, 10.991, 11.213], [7.659, 6.283, 6.484], [4.189, 0.541, 9.919], [1.735, 10.5, 2.29], [1.335, 0.387, 6.339], [4.152, 11.172, 4.576], [0.524, 5.476, 5.963], [10.5, 0.36, 9.894], [10.131, 0.883, 3.404], [5.131, 3.949, 2.072], [2.432, 7.099, 6.511], [6.781, 4.624, 3.609]], "O": [[1.3, 2.189, 9.374], [10.671, 6.18, 8.929], [0.217, 11.322, 9.599], [11.262, 4.144, 10.368], [1.166, 6.619, 6.36], [0.047, 9.017, 11.145], [6.164, 6.459, 10.674], [4.576, 1.729, 9.372], [9.044, 1.412, 4.032], [0.685, 6.51, 11.049], [10.828, 1.621, 2.5], [1.672, 1.573, 5.713], [9.671, 10.63, 0.745], [4.119, 8.314, 2.261], [1.97, 8.389, 9.592], [10.594, 6.305, 3.275], [3.679, 10.844, 5.827], [6.899, 7.339, 6.07], [7.313, 3.394, 3.849], [0.769, 4.971, 4.719], [4.268, 8.104, 9.897], [6.467, 2.955, 7.99], [8.497, 7.812, 3.08], [6.577, 9.043, 10.654], [1.784, 0.237, 7.61], [2.199, 3.977, 6.869], [3.332, 6.366, 7.271], [6.385, 7.71, 8.334], [4.147, 6.496, 0.821], [10.376, 1.687, 10.237], [9.371, 11.095, 9.952], [9.878, 3.926, 4.206], [3.984, 0.903, 4.024], [4.795, 10.212, 3.851], [1.754, 5.271, 9.072], [0.723, 10.757, 1.411], [1.445, 10.052, 3.559], [3.446, 9.556, 8.18], [3.031, 10.699, 1.901], [10.476, 11.104, 3.693], [8.899, 4.252, 8.206], [7.551, 11.288, 11.473], [4.117, 2.24, 6.848], [2.34, 8.098, 0.741], [0.27, 4.046, 2.36], [11.005, 4.923, 6.692], [5.372, 9.002, 6.55], [2.8, 8.311, 6.001], [5.12, 11.199, 10.409], [7.085, 5.035, 6.504], [2.875, 0.151, 9.989], [5.635, 4.43, 0.879], [1.936, 1.937, 2.716], [4.333, 2.849, 2.154], [6.768, 6.817, 1.699], [5.566, 10.293, 1.311], [10.776, 8.715, 4.544], [5.477, 4.673, 3.2], [7.563, 5.748, 3.687], [0.801, 2.332, 0.44], [3.249, 3.286, 4.564], [10.748, 8.589, 2.008], [0.539, 10.908, 5.795], [8.935, 6.52, 6.917], [4.197, 4.226, 8.573], [8.382, 2.762, 6.134]], "Si": [[5.867, 7.831, 9.853], [0.057, 10.162, 4.43], [11.097, 4.811, 3.618], [1.574, 0.591, 9.144], [3.825, 9.422, 6.618], [11.016, 9.771, 0.96], [4.386, 9.902, 2.321], [1.287, 8.004, 11.011], [9.882, 5.468, 7.717], [0.589, 2.486, 2.019], [4.864, 2.78, 8.198], [7.69, 3.706, 7.25], [10.121, 7.852, 3.29], [5.721, 6.059, 0.688], [0.187, 2.616, 10.487], [2.8, 2.731, 6.016], [8.688, 2.894, 4.548], [6.187, 10.461, 11.339], [2.88, 4.955, 7.983], [3.393, 2.237, 3.337], [0.354, 5.533, 9.831]]}}, "run_times": ["melt and quench on the learned potential PET-MAD-S 1.6, 4 runs (103 atoms): 3,128 to 8,775 s each on 4 vCPUs (AMD EPYC, Intel Xeon).", "r²SCAN+rVV10 relaxation in VASP, 6 runs (103 atoms): 243 to 1,478 s each on 16 vCPUs (AMD EPYC, Intel Xeon).", "r²SCAN response to a field in VASP, 4 runs (103 atoms): 1,068 to 1,811 s each on 16 vCPUs (AMD EPYC).", "r²SCAN response to a field in VASP (again, by damped steps, as the Born charges had missed their sum rule), 4 runs (103 atoms): 1,287 to 3,135 s each on 16 vCPUs (AMD EPYC, Intel Xeon).", "r²SCAN+rVV10 force constants in VASP, 4 runs (103 atoms): 447 to 505 s each on 16 vCPUs (AMD EPYC, Intel Xeon).", "r²SCAN+rVV10 elastic constants in VASP, 6 runs (103 atoms): 625 to 2,068 s each on 16 vCPUs (AMD EPYC).", "HSE06 levels in VASP, 4 runs (103 atoms): 98 to 170 s each on 16 vCPUs (AMD EPYC, Intel Xeon).", "r²SCAN optical spectrum in VASP, 4 runs (103 atoms): 401 to 750 s each on 16 vCPUs (AMD EPYC, Intel Xeon).", "melt and quench on the learned potential PET-MAD-S 1.6 (with VASP's single points, to correct its pressure), 2 runs (103 atoms): 4,504 to 7,052 s each on 4 vCPUs (AMD EPYC)."]}